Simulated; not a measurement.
{"formula": "Sn6SiO8", "space_group": "F-43m", "property": "Seebeck coefficient against doping and temperature", "of": {"carriers": "holes"}, "method": {"name": "Boltzmann equation at a constant relaxation time, on HSE06's bands with spin–orbit coupling, as our own script fitted them to its levels and r²SCAN's", "program": "The DFT code and BoltzTraP2 26.3.1"}, "notes": ["BoltzTraP2 interpolated the bands from 99 k-points that symmetry leaves distinct, and misses further points near the edges by about 1 meV.", "Each mass is that of one parabolic band with as many holes and the same conductivity or Seebeck coefficient.", "While one sign of carrier conducts, the coefficient depends on how the relaxation time changes with energy, and not on its length. The second set of values has scattering in proportion to the density of states, which in doped crystals missed measurements by more, nearly always falling short, and sometimes had the wrong sign.", "The highest power factor is sought among the dopings of 10¹⁷ to 10²¹ per cm³ that give the coefficient the carriers' own sign, and leave the Fermi level within 0.5 eV of the gap.", "Doping only moves the Fermi level in the static crystal's bands, which is crude at 10²¹ per cm³. Phonon drag and polarons are left out, and whether the crystal can be so doped or so heated isn't calculated.", "The remaining notes are on the crystal's structure and ground state.", "The gap in r²SCAN is typically 20 to 30% too narrow, by our tests."], "caution": "Some of these results are doubtful; see the notes after them.", "values": {"net_doping_per_cm3": [1e+18, 1e+19, 1e+20, 1e+21], "seebeck_coefficient_microvolt_per_K": {"300 K": [692, 493, 295, 101], "600 K": [743, 545, 346, 146], "900 K": [769, 570, 371, 170]}, "seebeck_coefficient_with_scattering_by_density_of_states_microvolt_per_K": {"300 K": [678, 479, 282, 92], "600 K": [732, 533, 335, 135], "900 K": [765, 567, 368, 171]}, "conductivity_over_relaxation_time_1e18_per_ohm_m_s": {"300 K": [0.022, 0.22, 2.2, 21], "600 K": [0.019, 0.19, 1.9, 18], "900 K": [0.017, 0.17, 1.7, 15]}, "fermi_level_below_the_valence_band_top_eV": {"300 K": [-0.15, -0.09, -0.03, 0.06], "600 K": [-0.35, -0.23, -0.11, 0.04], "900 K": [-0.56, -0.38, -0.2, 0.0]}, "conductivity_mass_in_electron_masses": {"300 K": [1.3, 1.3, 1.3, 1.4], "600 K": [1.4, 1.4, 1.5, 1.6], "900 K": [1.7, 1.7, 1.7, 1.8]}, "seebeck_mass_in_electron_masses": {"300 K": [4.6, 4.6, 4.5, 3.7], "600 K": [3.5, 3.5, 3.4, 2.9], "900 K": [2.8, 2.8, 2.8, 2.5]}, "highest_power_factor_over_relaxation_time_1e10_W_per_m_K2_s": {"300 K": 27, "600 K": 41, "900 K": 45}, "doping_at_that_power_factor_per_cm3": {"300 K": 4e+20, "600 K": 6e+20, "900 K": 8e+20}, "seebeck_coefficient_at_that_power_factor_microvolt_per_K": {"300 K": 173, "600 K": 186, "900 K": 191}, "gap_of_these_bands_eV": 2.19}, "structure": {"cell": {"a": 10.358}, "sites": [["Sn", "24f", 0.2411, 0, 0], ["Si", "4c", 0.25, 0.25, 0.25], ["O", "16e", 0.1579, 0.1579, 0.1579], ["O", "16e", 0.8964, 0.8964, 0.8964]], "relaxed_in": "r²SCAN", "starting_structure": "a calculated one from the Open Quantum Materials Database"}, "ground_state": {"method": "r²SCAN", "program": "dft", "energy_above_hull_meV_per_atom": 54, "magnetic_order": "none"}, "notes_on_the_results": {"notes": ["The bands are r²SCAN's, corrected by a fit to HSE06's own levels at 33 k-points. Near the edges the fit misses a point that is left out of it by about 1 meV, on average.", "The bands have a gap of 2.19 eV, against a gap of 1.74 eV in r²SCAN with spin–orbit coupling.", "Within 0.3 eV of their top, the valence bands have maxima at X (3 valleys) and at Γ (one valley, 0.01 eV lower). Valleys with a barrier of under 15 meV between them count as one.", "The remaining notes are on the crystal's structure and ground state.", "Another structure of this formula, a measured one (COD 9010609) in space group P6_3mc, lies 9 meV per atom below the crystal."], "on_the_method": {"known_error": "In our only tests with gaps over 1 eV in r²SCAN, on three oxides and TiCoSb, whose gaps reach 2.2 eV, it fell short of all 14 measured coefficients, typically by a third."}}, "run_times": {"this_property": ["r²SCAN+SOC single point with band energies, 5 runs (15 atoms, 4×4×4 k-mesh): from 12 s (bands at 3 k-points) to 45 s (bands at 65 k-points) on 16 vCPUs (AMD EPYC), summing to 2.1 min.", "Gaussian-process model of a hybrid's correction to the bands, 3 runs: 1 to 2 s each on 4 vCPUs (AMD EPYC), summing to 5 s.", "HSE06+SOC single point with band energies, 2 runs (15 atoms, 16 k-points, light settings): 5.2 min (bands at 12 k-points) and 7.3 min (bands at 18 k-points) on 16 vCPUs (AMD EPYC).", "BoltzTraP2, band interpolation and Boltzmann transport (15 atoms, 10 bands, 99 irreducible k-points): 5 s on 4 vCPUs (AMD EPYC).", "BoltzTraP2, band interpolation and search for valleys (15 atoms, 10 bands, 99 irreducible k-points): 4 s on 4 vCPUs (AMD EPYC).", "Together these used 3.9 vCPU-hours."]}}